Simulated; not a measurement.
{"formula": "La3ZnAlS7", "space_group": "P6_3", "property": "orbital make-up of the electronic states", "method": {"name": "r²SCAN, with Löwdin's projections of the states", "program": "our DFT code", "known_error": "In our tests on 61 crystals, our DFT code and VASP agreed within 0.05 eV on a centre and 1 point on a share nine times in ten, but another choice of orbitals often changes a share by 10 to 60% of itself, and typically moves a centre by 0.1 eV, or by 0.3 for an early metal's d and 0.7 for a metal's p."}, "notes": ["Our DFT code projects the states on free atoms' orbitals, made orthogonal by Löwdin's method, and our own script averages over energy, so counts and shares are approximate.", "A shell's centre is the mean energy of the middle 80% of its filled states, over all its element's atoms, and its marks are the means around their 10% and 90% points. Its count includes its share of the bonds, so a formally empty shell has one too.", "In our tests against measurement (in arXiv:1505.05245 and arXiv:2007.11150), r²SCAN put the d states of Zn and Cd 1.6 to 3.2 eV too high.", "Energies are from the valence-band top, and states are counted down to −12 eV, or −17 for La 5d, Zn 3d, Al 3p and S 3p. A shell may have gaps between its marks, so its centre is a mean and needn't be a level. Weight in a distant band can pull a mark far out, and the centre too.", "The shares of the highest filled and the lowest empty state are means over any states that are degenerate with them. Those within 0.3 eV can differ, since a flatter band nearby can outweigh that state.", "The rest of the states lies in shells that aren't named, such as most elements' outer s, or in no orbital, as between the atoms. Most metals' empty p shells aren't projected on, so their neighbours' counts and shares take in part of that weight.", "The d shell of La is wide enough to take in part of the neighbours' states, so its weight in the filled states can be too high.", "The f shell of La is empty in the free atom, so its count is mixed in from other states, and its weight in the filled states depends much on the projection.", "r²SCAN puts the empty f levels of La too low, so their share of the lowest empty states can be too high.", "The remaining notes are on the crystal's structure and ground state.", "The gap in r²SCAN is typically 20 to 30% too narrow, by our tests."], "caution": "The crystal's structure or ground state is in some doubt; see the notes after the results.", "structure": {"cell": {"a": 10.277, "c": 6.118}, "sites": [["La", "6c", 0.1376, 0.3752, 0], ["Zn", "2a", 0, 0, 0.0643], ["Al", "2b", "1/3", "2/3", 0.419], ["S", "2b", "1/3", "2/3", 0.7827], ["S", "6c", 0.0927, 0.2485, 0.5337], ["S", "6c", 0.1038, 0.5833, 0.2723]], "relaxed_in": "r²SCAN", "starting_structure": "a calculated one from the Materials Project"}, "values": {"filled_shells": {"La 5d": {"electrons_per_atom": 1.7, "centre_eV": null, "lower_mark_eV": null, "upper_mark_eV": -0.9}, "La 4f": {"electrons_per_atom": 0.2, "centre_eV": -1.29, "lower_mark_eV": -4.5, "upper_mark_eV": -0.4}, "Zn 3d": {"electrons_per_atom": 10.0, "centre_eV": -6.61, "lower_mark_eV": -6.8, "upper_mark_eV": -6.3}, "Al 3p": {"electrons_per_atom": 1.6, "centre_eV": null, "lower_mark_eV": null, "upper_mark_eV": -1.7}, "S 3p": {"electrons_per_atom": 4.8, "centre_eV": -1.83, "lower_mark_eV": -3.8, "upper_mark_eV": -0.6}}, "shares_within_0.3_eV_of_the_valence_band_top_percent": {"S 3p": 90, "La 4f": 3, "La 5d": 3, "Zn 3d": 1, "the rest": 3}, "shares_within_0.3_eV_of_the_conduction_band_bottom_percent": {"La 5d": 37, "La 4f": 21, "S 3p": 5, "Al 3p": 1, "the rest": 36}, "shares_of_the_highest_filled_state_percent": {"S 3p": 92, "La 4f": 3, "Zn 3d": 1, "La 5d": 1, "the rest": 3}, "shares_of_the_lowest_empty_state_percent": {"La 5d": 64, "La 4f": 18, "S 3p": 2, "Al 3p": 2, "the rest": 14}}, "ground_state": {"method": "r²SCAN", "program": "our DFT code", "energy_above_hull_meV_per_atom": 7, "magnetic_order": "none"}, "notes_on_the_results": {"notes": ["Part of La 5d lies far down, among the s bands, which pull its lower mark down to −11.6 eV, and can pull its centre too, which comes out at −3.20 eV, so neither is given as a value.", "Part of Al 3p lies far down, among the s bands, which pull its lower mark down to −12.4 eV, and can pull its centre too, which comes out at −6.20 eV, so neither is given as a value.", "The remaining notes are on the crystal's structure and ground state.", "The crystal's relaxation moved far from the starting structure."]}, "run_times": {"this_property": ["Our DFT code, r²SCAN single point with density of states (24 atoms, 36 k-points, 441-point k-mesh for the density of states): 51 s on 16 vCPUs (AMD EPYC)."]}}